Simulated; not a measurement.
{"formula": "Ca2Zn2As3", "space_group": "C2/m", "property": "lattice thermal conductivity", "of": {"temperature_K": 300}, "method": {"name": "the phonons' Boltzmann equation with three-phonon, four-phonon and isotope scattering, and wave-like tunnelling between branches, on forces from r²SCAN", "program": "The DFT code, phono3py 4.13 and FourPhonon 1.3, with our own scripts for the force constants", "known_error": "In our test of r²SCAN near 300 K on 44 crystals that are bonded in three dimensions, it lay typically 13% above single crystals' measured values and 50% above polycrystals', and one in ten was off by a factor of 2."}, "notes": ["The crystal is taken as perfectly ordered, and any mixing of its elements on one kind of site, as in a solid solution, would usually lower the conductivity, and greatly if their masses differ widely.", "The conductivity is a mean over directions, for the perfect lattice as it is at 0 K, whether or not that survives to this temperature.", "The force constants were fitted to the forces in 100 randomly displaced supercells, with Born charges found by perturbation theory with r²SCAN.", "The strongest bonds set the cubic forces' share, which says little of a loosely held atom.", "The carriers' medians are weighted by the heat that each mode carries, and that of the free path needn't be the product of the other two. These medians follow whichever modes still carry the heat, so more scattering can raise them.", "The carriers' speed along a direction is only its part that way, and the figures that name no direction are of the mean.", "Branches are counted from the lowest at each wavevector.", "The phonons' mesh has 450 wavevectors, and a listed mode's share of the heat is that of all its equivalent wavevectors together. The modes nearest Γ also stand for the longer waves that the mesh misses, so their shares, and those of the lowest frequencies, depend on the mesh.", "Tunnelling between branches is in the conductivity, and is left out of the shares of the heat and of the medians.", "An element's sites are numbered in the order in which the structure lists them.", "Wavevectors q are in the reciprocal axes of the conventional cell."], "caution": "The crystal's structure or ground state is in some doubt; see the notes after the results.", "values": {"conductivity_W_per_m_K": 2.2, "conductivity_by_axis_W_per_m_K": {"a": 1.7, "b": 3.1, "c": 2.1}, "principal_conductivities_W_per_m_K": [1.5, 2.1, 3.1], "isotopically_pure_conductivity_W_per_m_K": 2.3, "conductivity_in_100_nm_grains_W_per_m_K": 1.7, "conductivity_by_axis_within_one_100_nm_grain_W_per_m_K": {"a": 1.3, "b": 2.4, "c": 1.5}, "frequency_below_which_heat_is_carried_in_100_nm_grains_cm-1": {"50%": 59, "90%": 142}, "percent_of_heat_by_the_lowest_three_branches_in_100_nm_grains": 59, "lattice_thermal_diffusivity_mm2_per_s": 1.2, "isochoric_heat_capacity_MJ_per_m3_K": 1.82, "heat_carriers": {"median_free_path_nm": 20, "median_speed_km_per_s": 2.4, "median_lifetime_ps": 8.3, "percent_of_heat_capacity_that_carries_half_the_heat": 0.79}, "heat_carriers_along_the_best_direction": {"median_speed_km_per_s": 1.7, "median_lifetime_ps": 6.0, "percent_of_heat_capacity_that_carries_half_the_heat": 1.0}, "heat_carriers_along_the_worst_direction": {"median_speed_km_per_s": 1.6, "median_lifetime_ps": 9.2, "percent_of_heat_capacity_that_carries_half_the_heat": 0.38}, "frequency_below_which_heat_is_carried_cm-1": {"50%": 44, "90%": 121}, "percent_of_heat_by_frequency_cm-1": {"0 to 40": 41, "40 to 60": 23, "60 to 80": 14, "80 to 100": 8, "100 to 120": 4, "120 to 140": 3, "140 to 160": 2, "160 to 180": 2, "over 180": 3}, "percent_of_heat_by_branch": {"1": 20, "2": 23, "3": 25, "4": 4, "5": 4, "6": 3, "7 to 42": 21}, "modes_that_carry_the_most_heat": [{"branch": 3, "at": "q = (0, 1/15, 0)", "equivalent_wavevectors": 2, "frequency_cm-1": 27, "speed_km_per_s": 5.0, "lifetime_ps": 49, "percent_of_heat": 5.0}, {"branch": 3, "at": "q = (0, 0, 1/5)", "equivalent_wavevectors": 2, "frequency_cm-1": 34, "speed_km_per_s": 4.7, "lifetime_ps": 36, "percent_of_heat": 4.9}, {"branch": 3, "at": "q = (0, 1/15, 1/5)", "equivalent_wavevectors": 4, "frequency_cm-1": 44, "speed_km_per_s": 4.6, "lifetime_ps": 11, "percent_of_heat": 2.3}, {"branch": 2, "at": "q = (1/3, 1/15, −1/5)", "equivalent_wavevectors": 4, "frequency_cm-1": 28, "speed_km_per_s": 3.0, "lifetime_ps": 25, "percent_of_heat": 2.3}, {"branch": 3, "at": "q = (1/3, 1/15, −1/5)", "equivalent_wavevectors": 4, "frequency_cm-1": 42, "speed_km_per_s": 4.4, "lifetime_ps": 11, "percent_of_heat": 2.2}, {"branch": 3, "at": "q = (1/3, 0, −1/5)", "equivalent_wavevectors": 2, "frequency_cm-1": 37, "speed_km_per_s": 4.7, "lifetime_ps": 15, "percent_of_heat": 2.0}, {"branch": 2, "at": "q = (0, 1/15, 1/5)", "equivalent_wavevectors": 4, "frequency_cm-1": 26, "speed_km_per_s": 2.9, "lifetime_ps": 24, "percent_of_heat": 1.9}, {"branch": 1, "at": "q = (0, 1/15, 1/5)", "equivalent_wavevectors": 4, "frequency_cm-1": 22, "speed_km_per_s": 2.4, "lifetime_ps": 29, "percent_of_heat": 1.7}], "heat_capacity_weighted_anharmonic_linewidth_percent_of_frequency": 2.1, "cubic_forces_at_classical_thermal_displacements_percent_of_harmonic": 22, "four_phonon_percent_of_heat_carrying_phonons_scattering": 7, "tunnelling_percent_of_conductivity": 11}, "structure": {"cell": {"a": 15.58, "b": 4.171, "c": 11.551, "beta": 125.96}, "sites": [["Ca", "4i", 0.1076, 0, 0.4535], ["Ca", "4i", 0.234, 0, 0.8345], ["Zn", "4i", 0.0888, 0, 0.1552], ["Zn", "4i", 0.4579, 0, 0.1871], ["As", "4i", 0.1176, 0, 0.9643], ["As", "4i", 0.3443, 0, 0.6934], ["As", "4i", 0.4187, 0, 0.3747]], "relaxed_in": "r²SCAN", "starting_structure": "a calculated one, made by putting other elements into a structure from the Materials Project or the Crystallography Open Database and relaxing it with the learned potential PET-OMat"}, "ground_state": {"method": "r²SCAN", "program": "dft", "energy_above_hull_meV_per_atom": 8, "magnetic_order": "none"}, "notes_on_the_results": {"notes": ["The direction of the lowest principal value lies 3° from the normal to b and c.", "The conductivity would be 7% higher without four-phonon scattering, and 1% lower in the relaxation-time approximation.", "Our own correction for the longest sound waves, which phono3py's mesh samples poorly, gives 13% of the conductivity.", "The grains' walls are taken to scatter every phonon. The conductivity in grains includes 0.25 W/(m K) of tunnelling, which was calculated again with the walls' scattering added to the modes' widths. The values by axis within one grain include tunnelling.", "Tunnelling isn't calculated again for the mean values without four-phonon scattering and with one isotope of each element, but is held at 0.25 W/(m K).", "By the fitted force constants, the lowest optical mode at Γ is 63 cm⁻¹, moving the atoms mostly along b, with 56% of its kinetic energy on As (28% on As3 and 25% on As2), 33% on Zn (27% on Zn1) and 11% on Ca; and the lowest mode of the waves that double the cell, at q = (1, 0, 1/2), is 38 cm⁻¹, moving the atoms mostly along b, with 58% of its kinetic energy on As (25% on As3 and 20% on As2), 27% on Zn (17% on Zn1) and 15% on Ca. Under 40 cm⁻¹ the fit can be off by tens of cm⁻¹, and can hide a weak instability. A mode can be low because its atoms are heavy, so these shares needn't show which atom is held most loosely.", "A separate calculation of its harmonic spectrum, by frozen waves, found no imaginary mode at its own wavevectors.", "The remaining notes are on the crystal's structure and ground state.", "In r²SCAN, a gap as narrow as this crystal's is often half the real one, or less."]}, "run_times": {"this_property": ["Drawing of randomly displaced supercells: 2 s on 4 vCPUs (AMD EPYC).", "r²SCAN single point, 104 runs: from 6 s (42 atoms, 8 k-points) to 82 s (70 atoms, 18 k-points) on 16 vCPUs, summing to 33 min.", "r²SCAN DFPT permittivity and Born charges with their ground state (14 atoms, 135 k-points, further k-points of its own for the field's response): 3.5 min on 16 vCPUs (AMD EPYC).", "phono3py and FourPhonon, phonon Boltzmann transport with three-phonon scattering and randomly sampled four-phonon processes, after a fit of force constants to given forces (14 atoms, 450 three-phonon q-points): 3.9 min on 16 vCPUs (Intel Xeon).", "Together these used 11 vCPU-hours."]}}